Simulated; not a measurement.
{"formula": "NiGa3", "space_group": "Pnma", "property": "electric field gradients and quadrupole couplings", "method": {"name": "r²SCAN", "program": "our DFT code", "known_error": "In our tests on 74 crystals, 83 quadrupole couplings of various elements lay typically 10% from the measured ones, and within 25% four times in five, though small ones can be far off."}, "notes": ["The gradients are for atoms at rest. Vzz is the tensor's principal value of largest size. A coupling is the size of eQVzz/h, for the isotope's tabulated quadrupole moment Q (Stone, IAEA, INDC(NDS)-0833, 2021). A site's number counts its element's sites in the structure's order.", "The gradient at Ni is less sure than the known error says. In our repeats of gradients over 0.3 × 10²¹ V/m² that passed our other checks, our DFT code's and VASP's sizes differed by over a quarter at 17 of 48 sites of Ni and 12 of 44 of Ir, against 4% of all others."], "caution": "Some of these results are doubtful; see the notes after them.", "structure": {"cell": {"a": 6.441, "b": 7.526, "c": 4.837}, "sites": [["Ni", "4c", 0.1402, 0.25, 0.0604], ["Ga", "4c", 0.023, 0.25, 0.5705], ["Ga", "8d", 0.1663, 0.5428, 0.8463]], "relaxed_in": "r²SCAN", "starting_structure": "a guess, made by putting other elements into another crystal's structure, and relaxing or resizing it with learned potentials"}, "values": {"sites": {"Ni": {"Vzz_1e21_V_per_m2": -0.84, "asymmetry": 0.13, "isotope": "61Ni", "quadrupole_coupling_size_MHz": 3.31, "highest_NQR_line_MHz": 1.66}, "Ga1": {"Vzz_1e21_V_per_m2": -4.43, "asymmetry": 0.73, "Vzz_axis": "towards a neighbouring Ni", "isotope": "69Ga", "quadrupole_coupling_size_MHz": 18.3, "highest_NQR_line_MHz": 9.95}, "Ga2": {"Vzz_1e21_V_per_m2": -6.33, "asymmetry": 0.45, "Vzz_axis": "at 14° to its shortest bond (to Ni)", "isotope": "69Ga", "quadrupole_coupling_size_MHz": 26.2, "highest_NQR_line_MHz": 13.5}}}, "ground_state": {"method": "r²SCAN", "program": "our DFT code", "energy_above_hull_meV_per_atom": 70, "magnetic_order": "none"}, "notes_on_the_results": {"notes": ["By Löwdin's projections, Ga1's p orbital along the axis of Vzz holds 0.76 electrons, and the two across it 0.65 each on average; Ga2's p orbital along the axis of Vzz holds 0.80 electrons, and the two across it 0.67 each on average. These counts move charge from anions to cations, so they compare only between sites with like neighbours, and to about 0.03 electron. In our tests an imbalance of under 0.2 electron followed the gradient poorly.", "At Ni, a coarser mesh of k-points may change the gradient by up to a quarter, or by 0.04 × 10²¹ V/m² where it is small."]}, "run_times": {"this_property": ["Our DFT code, r²SCAN single point with electric field gradients, 2 runs (16 atoms): 17 s (400 k-points) and 33 s (756 k-points) on 16 vCPUs (Intel Xeon).", "Our DFT code, r²SCAN single point (16 atoms, 400 k-points): 15 s on 16 vCPUs (AMD EPYC).", "Together these used 17 vCPU-minutes."]}}